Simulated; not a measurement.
{"title": "Infrared bands before and after a step.", "sort": "dissociative adsorption", "process": "epitaxy on Si from the vapour, or its doping, pretreatment or contamination", "equation": "Ge₂H₆(g) → Ge₂H₅* + H*", "surface": "Each dangling bond bears H, except at the reacting site. The site is two bonded surface atoms (Si and Si), which are bare. What it costs to uncover a site isn't counted. In the equation, * marks a group on the surface.", "molecules": ["digermane"], "series": [{"what_changes": "the reaction", "here": "Ge₂H₆(g) → Ge₂H₅* + H*"}, {"series": "dissociative adsorption, as the face changes (reaction: Ge₂H₆(g) → Ge₂H₅* + H*; crystal: Si; cover of the other sites: H)", "what_changes": "the face"}, {"what_changes": "the crystal", "here": "Si, at two bonded surface atoms (bare Si and bare Si)"}, {"what_changes": "the site", "here": "at two bonded surface atoms (bare Si and bare Si)"}], "method": {"structures": "The slab has 5 atomic layers, and was built at the bulk's r²SCAN+rVV10 lattice constants. Its lowest layer is held, as is the underside's ending of H. The top's reconstruction and cover were chosen, and weren't tested against others. A learned potential (or in a few steps a rule) proposed the step's product, and r²SCAN+rVV10 in our DFT code relaxed it and the surface before the step. Lower forms may exist. The periodic cell is 11.53 by 10.87 Å at 90°, with about 10 Å of vacuum along z. For this record each method relaxed all but the 24 held atoms again, in that same cell, by our quasi-Newton optimiser on VASP's forces, to 0.015 eV/Å unless a doubt says otherwise.", "dft": "Plane-wave PAW DFT in VASP 6.6.1, with a cutoff of 520 eV, a 2×2 mesh of k-points shifted from Γ by 0.5 and 0.5 of a step, Gaussian smearing of 0.02 eV, a dipole correction, and no spin unless a note says so. A value is r²SCAN+rVV10's unless it names another method.", "vibrations": "Each method's force constants are from central differences of its forces, at ±0.03 Å, or ±0.015 Å for an H on C, N, O, F or another H. Only the atoms whose positions are listed move: the added and the reacting groups, some other groups whose bond to H the step stretches, shortens or turns, and some of the atoms that hold them. The others are held in place, and atoms that a translation of the slab relates share their constants.", "bands": "A band gathers nearby modes with one assignment, and gives their summed intensity and their mean wavenumber, weighted by the intensities of r²SCAN+rVV10's modes. Another method's modes, and those with every moving H replaced by D, are matched by overlap, and left out where that is poor. Modes under 300 cm⁻¹ aren't given, nor the slab's own, nor most that are dark because like groups move out of phase. A band's coupling is the kinetic energy that the held neighbours would have as free masses, as a share of its own. It's stated from 4%, where the band is less sure, and the band is left out from 8%, or from 30% for a ligand's own motion. Some that are given still lie among the slab's own phonons, and would mix with them.", "assignments": "Our code makes the assignments, by each bond's share of the potential energy and the bends' kinetic energies. Shares are rough for bends, and for bonds in a ring or a bridge, so a name with a share under half is unsure too. “On” lists a group's bonded neighbours, and a dash says nothing of a bond's order. Symmetric and antisymmetric compare a bridge's bonds to like atoms, and otherwise the like bonds of the atom that is named first. A force constant is the Cartesian one between the bond's two atoms, along the bond, and not a valence one.", "intensities": "An intensity is the usual double-harmonic one, per mole of cells, for only the named directions of the field. The normal one is from the slope of the whole cell's dipole, so it includes the slab's screening, and is that for a field in the vacuum. That slope is found from the forces in fields of ±0.1 V/Å. The in-plane one sums both directions, from PBEsol's Born charges by perturbation theory, with no dipole correction. These are rough on so few k-points, and what their sum misses zero by is taken off the slab's own heavy atoms. ", "anharmonicity": "“With anharmonicity” is an estimate for stretches of H, which takes each bond as a Morse oscillator whose exponent is from DFT's forces at ±0.06 Å, with one exponent for all of a carbon's H. It's rough for hydrogen-bonded groups."}, "known_errors": ["Against 31 measured bands of groups on semiconductors, r²SCAN+rVV10's wavenumbers (with anharmonicity for stretches of H, and otherwise harmonic) are a median 0.6% off, or 12 cm⁻¹, with 12 too high. 30 are within 6%, and the worst is 7% off. Of 23 differences of 20 cm⁻¹ or more between like bands, 23 have the right sign, and their median error is 30%. That passed our marks, which were a median of 2.5%, nine in ten within 6%, four signs in five, and differences to 50%.", "Intensities weren't checked on surfaces. In 21 measured bands of 8 small gases, r²SCAN+rVV10's are a median 18% off, and lie between 0.7 and 1.6 times the measured ones, which are themselves unsure by 10 to 20%.", "On 10 structures, letting one more shell of atoms move moved the bands above 1200 cm⁻¹ by a median of under 0.1% (at most 0.9%), and moved or split the lower ones by a median 0.7% (at most 7.4%). The former's intensities of over 10 km/mol changed by a median of under 1% (at most 87%).", "On 10 structures, a cutoff of 800 eV with finer grids (or on a metal a finer k-mesh and semicore shells) moved the bands above 1200 cm⁻¹ by a median 0.4% (at most 0.9%), and moved or split the lower ones by a median 0.2% (at most 2.1%). The former's intensities of over 10 km/mol changed by a median 3% (at most 25%).", "Wavenumbers are unscaled, and are for this one structure at rest, with its periodic images moving in phase. Overtones, Fermi resonances, line widths, temperature, other conformers and sites, and coupling to groups that are held are all left out."], "after_the_step": {"moving_atoms": "Ge₂Si₂H₆", "modes_given": "16 of 30", "bands": [{"assignment": "antisymmetric Ge–H stretch of GeH₃ on Ge", "at": "Ge83", "modes": 2, "harmonic_per_cm": {"r²SCAN+rVV10": 2151, "rev-vdW-DF2": 2074, "PBEsol": 2095}, "range_per_cm": [2147, 2153], "with_anharmonicity_per_cm": 2073, "harmonic_with_D_per_cm": 1533, "normal_intensity_km_per_mol": {"r²SCAN+rVV10": 41, "rev-vdW-DF2": 55, "PBEsol": 35}, "in_plane_intensity_km_per_mol": {"PBEsol": 220}, "bond_Å": {"r²SCAN+rVV10": 1.529, "rev-vdW-DF2": 1.541, "PBEsol": 1.535}, "force_constant_eV_per_Å2": 15.8}, {"assignment": "Si–H stretch of SiH on three Si", "at": "Si5", "modes": 1, "harmonic_per_cm": {"r²SCAN+rVV10": 2139, "rev-vdW-DF2": 2062, "PBEsol": 2076}, "with_anharmonicity_per_cm": 2059, "harmonic_with_D_per_cm": 1539, "bond_Å": {"r²SCAN+rVV10": 1.496, "rev-vdW-DF2": 1.509, "PBEsol": 1.51}, "force_constant_eV_per_Å2": 15.7}, {"assignment": "symmetric Ge–H stretch of GeH₃ on Ge", "at": "Ge83", "modes": 1, "harmonic_per_cm": {"r²SCAN+rVV10": 2128, "rev-vdW-DF2": 2048, "PBEsol": 2069}, "with_anharmonicity_per_cm": 2051, "harmonic_with_D_per_cm": 1509, "normal_intensity_km_per_mol": {"r²SCAN+rVV10": 49, "rev-vdW-DF2": 32, "PBEsol": 41}, "in_plane_intensity_km_per_mol": {"PBEsol": 22}, "bond_Å": {"r²SCAN+rVV10": 1.529, "rev-vdW-DF2": 1.541, "PBEsol": 1.536}, "force_constant_eV_per_Å2": 15.8}, {"assignment": "Ge–H stretch of GeH₂ on Ge and Si", "at": "Ge84", "modes": 2, "harmonic_per_cm": {"r²SCAN+rVV10": 2117, "rev-vdW-DF2": 2037, "PBEsol": 2051}, "range_per_cm": [2102, 2134], "with_anharmonicity_per_cm": 2039, "harmonic_with_D_per_cm": 1506, "normal_intensity_km_per_mol": {"r²SCAN+rVV10": 4.3, "rev-vdW-DF2": 2.5, "PBEsol": 2.3}, "in_plane_intensity_km_per_mol": {"PBEsol": 310}, "bond_Å": {"r²SCAN+rVV10": 1.532, "rev-vdW-DF2": 1.545, "PBEsol": 1.54}, "force_constant_eV_per_Å2": 15.5}, {"assignment": "antisymmetric deformation of GeH₃ on Ge", "at": "Ge83", "modes": 2, "harmonic_per_cm": {"r²SCAN+rVV10": 884, "rev-vdW-DF2": 855, "PBEsol": 848}, "harmonic_with_D_per_cm": 628}, {"assignment": "scissor of GeH₂ on Ge and Si", "at": "Ge84", "modes": 1, "harmonic_per_cm": {"r²SCAN+rVV10": 850, "rev-vdW-DF2": 820, "PBEsol": 808}, "harmonic_with_D_per_cm": 605}, {"assignment": "umbrella of GeH₃ on Ge", "at": "Ge83", "modes": 1, "harmonic_per_cm": {"r²SCAN+rVV10": 783, "rev-vdW-DF2": 758, "PBEsol": 746}, "harmonic_with_D_per_cm": 562}, {"assignment": "twist of GeH₂ on Ge and Si", "at": "Ge84", "share_percent": 62, "modes": 1, "harmonic_per_cm": {"r²SCAN+rVV10": 642, "rev-vdW-DF2": 619, "PBEsol": 611}, "harmonic_with_D_per_cm": 465}, {"assignment": "bend of SiH on three Si", "at": "Si5", "share_percent": 76, "modes": 2, "harmonic_per_cm": {"r²SCAN+rVV10": 633, "rev-vdW-DF2": 612, "PBEsol": 596}, "range_per_cm": [628, 636], "harmonic_with_D_per_cm": 487}, {"assignment": "wag of GeH₂ on Ge and Si", "at": "Ge84", "share_percent": 47, "mixed_with": "bend of SiH on three Si (35%)", "modes": 1, "harmonic_per_cm": {"r²SCAN+rVV10": 620, "rev-vdW-DF2": 599, "PBEsol": 585}, "harmonic_with_D_per_cm": 453}, {"assignment": "rock of GeH₃ on Ge", "at": "Ge83", "share_percent": 64, "mixed_with": "motion of the slab's own bonds (21%)", "modes": 1, "harmonic_per_cm": {"r²SCAN+rVV10": 449, "rev-vdW-DF2": 437, "PBEsol": 431}}, {"assignment": "rock of GeH₂ on Ge and Si", "at": "Ge84", "share_percent": 63, "mixed_with": "rock of GeH₃ on Ge (24%)", "coupling_percent": 6, "modes": 1, "harmonic_per_cm": {"r²SCAN+rVV10": 318, "rev-vdW-DF2": 313, "PBEsol": 307}, "harmonic_with_D_per_cm": 228, "normal_intensity_km_per_mol": {"r²SCAN+rVV10": 0.0, "rev-vdW-DF2": 0.0, "PBEsol": 0.1}}], "strongest_left_out_for_their_coupling": ["Si–Ge stretch of GeH₂ on Ge and Si"], "agreement": "rev-vdW-DF2's wavenumbers lie a mean 3.3% below r²SCAN+rVV10's, and it agrees on the order of 14 of 14 pairs of bands 20 to 200 cm⁻¹ apart. PBEsol's wavenumbers lie a mean 4.1% below r²SCAN+rVV10's, and it agrees on the order of 14 of 14 pairs of bands 20 to 200 cm⁻¹ apart.", "positions_Å": "Si2 3.85 1.39 13.66; Si5 5.77 2.73 13.60; Ge83 2.90 1.98 17.40; Ge84 4.01 0.48 15.87; H85 5.77 3.59 14.82; H86 5.49 0.42 16.25; H87 3.44 -0.93 16.04; H88 1.39 1.98 17.15; H89 3.15 1.54 18.84; H90 3.42 3.40 17.22"}, "difference_spectrum": {"about": "r²SCAN+rVV10's harmonic spectrum of the moving groups alone, after the step less before, for a field along the normal, with Gaussian lines 20 cm⁻¹ wide at half height. These are its largest peaks above 950 cm⁻¹ that come from the bands given, each as the km/mol of one line of the same height. A band that only shifts makes a loss beside a gain, though one of the two can be too low or too weak to be listed. Gases aren't included. Nor are any groups that were held, whose intensities can change by as much or more, as an adsorbate screens or turns them.", "peaks": [{"per_cm": 2132, "gain": 62, "mostly": "symmetric Ge–H stretch of GeH₃ on Ge"}]}, "notes": ["No bands were calculated before the step, where the reacting site has only bare atoms."], "run_times": ["r²SCAN+rVV10 relaxation in VASP, after a rough warm-up in PBEsol (90 atoms): 776 s on 32 vCPUs (AMD EPYC).", "r²SCAN+rVV10 force constants and dipole derivatives by finite differences in VASP, after a rough warm-up in PBEsol, 3 runs (90 atoms): 4,887 to 9,256 s each on 32 vCPUs (AMD EPYC, Intel Xeon).", "r²SCAN+rVV10 forces in two fields along the normal in VASP, after a rough warm-up in PBEsol (90 atoms): 642 s on 32 vCPUs (Intel Xeon).", "rev-vdW-DF2 relaxation in VASP, after a rough warm-up in PBEsol (90 atoms): 474 s on 16 vCPUs (AMD EPYC).", "rev-vdW-DF2 force constants and dipole derivatives by finite differences in VASP, after a rough warm-up in PBEsol, 2 runs (90 atoms): 3,681 to 6,732 s each on 16 vCPUs (AMD EPYC, Intel Xeon).", "rev-vdW-DF2 forces in two fields along the normal in VASP, after a rough warm-up in PBEsol (90 atoms): 832 s on 16 vCPUs (AMD EPYC).", "PBEsol relaxation in VASP, after a rough warm-up in PBEsol (90 atoms): 410 s on 16 vCPUs (AMD EPYC).", "PBEsol force constants and dipole derivatives by finite differences in VASP, after a rough warm-up in PBEsol, 2 runs (90 atoms): 2,251 to 4,740 s each on 16 vCPUs (AMD EPYC).", "PBEsol Born charges by perturbation theory in VASP, after a rough warm-up in PBEsol (90 atoms): 2,916 s on 16 vCPUs (AMD EPYC).", "PBEsol forces in two fields along the normal in VASP, after a rough warm-up in PBEsol (90 atoms): 415 s on 16 vCPUs (Intel Xeon)."]}